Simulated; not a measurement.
{"formula": "C15H14Cl2CuN6O2", "space_group": "P-1", "property": "band gap", "method": {"name": "HSE06, without phonons or spin–orbit coupling", "program": "dft", "known_error": "In our tests on nine magnetic oxides of copper, HSE06's gap was always wider than the measured one, by 1.4 eV on average."}, "notes": ["The least direct gap is taken within one spin.", "Excitations within a partly filled d shell can absorb light far below this gap.", "Coordinates of k are in the reciprocal axes of the conventional cell.", "The remaining notes are on the crystal's structure and ground state.", "r²SCAN+rVV10 can choose the wrong magnetic order, or give one to a crystal that really has none."], "caution": "The crystal's structure or ground state is in some doubt; see the notes after the results.", "values": {"band_gap_eV": 3.05, "gap_type": "between opposite spins", "valence_top_at": "zone-boundary point k = (0.5, −0.5, 0)", "conduction_bottom_at": "zone-boundary point k = (0.5, 0, −0.5)", "least_direct_gap_eV": 3.14, "least_direct_gap_at": "zone-boundary point k = (0.5, 0, 0)", "sizes_of_the_largest_moments_within_atomic_spheres_μB": {"Cu": 0.68, "Cl": 0.13}}, "structure": {"cell": {"a": 9.342, "b": 9.38, "c": 11.768, "alpha": 95.6, "beta": 105.01, "gamma": 118.98}, "sites": [["Cu", "2i", 0.0001, 0.0875, 0.1322], ["C", "2i", 0.1187, 0.7465, 0.3512], ["C", "2i", 0.1893, 0.863, 0.4757], ["C", "2i", 0.2039, 0.7377, 0.9108], ["C", "2i", 0.2078, 0.6075, 0.8444], ["C", "2i", 0.2778, 0.8132, 0.5761], ["C", "2i", 0.3116, 0.4463, 0.5442], ["C", "2i", 0.313, 0.3059, 0.5682], ["C", "2i", 0.3335, 0.8391, 0.0245], ["C", "2i", 0.3393, 0.5733, 0.8834], ["C", "2i", 0.4032, 0.3827, 0.2882], ["C", "2i", 0.4055, 0.5267, 0.2639], ["C", "2i", 0.4515, 0.3194, 0.6628], ["C", "2i", 0.4561, 0.601, 0.6191], ["C", "2i", 0.4657, 0.8078, 0.063], ["C", "2i", 0.4696, 0.6787, 0.9937], ["O", "2i", 0.013, 0.4199, 0.6422], ["O", "2i", 0.4249, 0.8227, 0.5478], ["N", "2i", 0.0184, 0.3766, 0.2613], ["N", "2i", 0.0631, 0.7408, 0.8411], ["N", "2i", 0.0651, 0.5423, 0.7412], ["N", "2i", 0.2809, 0.2136, 0.237], ["N", "2i", 0.338, 0.126, 0.2901], ["N", "2i", 0.4947, 0.2354, 0.3746], ["H", "2i", 0.0553, 0.7859, 0.2809], ["H", "2i", 0.0844, 0.8675, 0.4972], ["H", "2i", 0.2188, 0.7332, 0.3287], ["H", "2i", 0.1911, 0.6837, 0.5778], ["H", "2i", 0.2043, 0.182, 0.5126], ["H", "2i", 0.2069, 0.4363, 0.4706], ["H", "2i", 0.2817, 0.9897, 0.4726], ["H", "2i", 0.3006, 0.5168, 0.1905], ["H", "2i", 0.3305, 0.9383, 0.0773], ["H", "2i", 0.3384, 0.4721, 0.8296], ["H", "2i", 0.3272, 0.8997, 0.6654], ["H", "2i", 0.4434, 0.2042, 0.6783], ["H", "2i", 0.4197, 0.3352, 0.9717], ["H", "2i", 0.4257, 0.1142, 0.8521], ["Cl", "2i", 0.046, 0.1687, 0.9577], ["Cl", "2i", 0.0929, 0.017, 0.7178]], "relaxed_in": "r²SCAN+rVV10", "starting_structure": "a measured one from the Crystallography Open Database"}, "ground_state": {"method": "r²SCAN+rVV10", "program": "dft", "energy_above_hull_meV_per_atom": 392, "band_gap_eV": 1.29, "magnetic_order": "ferromagnetic", "kind_of_order_is_decided_in_this_method": false}, "notes_on_the_results": {"notes": ["The valence top is in the majority spin, and the conduction bottom in the other.", "The remaining notes are on the crystal's structure and ground state.", "Its volume ends 5% smaller than in the measured structure from which it began. The calculation leaves out thermal and zero-point expansion.", "The magnetic order is undecided, since the lowest states are too close to rank with confidence.", "The gap depends on the order: in r²SCAN+rVV10 and on the same k-points, another state, with opposed spins and no net moment, has a gap that is 0.15 eV wider."]}, "run_times": {"this_property": ["HSE06 single point with band energies (80 atoms, 12 k-points, bands at 6 k-points, spin-polarised): 94 s on 32 vCPUs (AMD EPYC)."]}}